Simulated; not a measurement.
{"formula": "BaY2Si2O7F2", "space_group": "P-1", "property": "point defect", "of": {"defect": "V on Y's site", "site": ["Y", "2i", 0.1729, 0.2017, 0.624]}, "method": {"name": "r²SCAN supercell at one k-point, searched from several starting structures in PBEsol, relaxed in VASP, given its energies by single points in our DFT code, corrected for its size, and set against HSE06's band edges", "program": "VASP 6.6.1 for the supercells' structures, with our DFT code for their energies, our DFT code for the band edges and the permittivity, and pydefect 0.10.1 for the correction", "known_error": "Twenty-nine levels of Ti to Cu, nearly all in tetrahedral semiconductors, were 0.2 eV from measured ones on average, but both in gaps of over 3.5 eV were 0.8 too high; formation energies were 0.5 eV off for Schottky and Frenkel pairs, nearly all in halides, and a like calculation of neutral oxygen vacancies was 0.8 eV off. All those tests but the oxygen vacancies' had VASP's energies for the supercells, and not our DFT code's. The cells weren't relaxed again in our DFT code, which would usually change the energies only slightly. A capture's relaxation and emission peak are more sensitive to that."}, "notes": ["Charges from +2 to −2 were calculated, in a supercell of 84 atoms whose images lie 10.0 Å apart. There, at one mean-value k-point, away from Γ, VASP relaxed 28 defect structures with PBEsol, and then, with r²SCAN, the best at each charge that the defect held. A relaxation stops, often at its first step in the second functional, once it is predicted to gain under 4 meV more in the first or 8 meV in the second, and that gain is counted. One that runs out of steps may have up to 50 meV left. The size correction (after Kumagai and Oba) uses a static permittivity of 9.1 to 10.8 by axis.", "The remaining notes are on the crystal's structure and ground state.", "The gap in r²SCAN is typically 20 to 30% too narrow, by our tests."], "caution": "Some of these results are doubtful; see the notes after them.", "values": {"host_band_gap_eV": 6.93, "stable_charges": [2, 1, 0, -1], "transition_levels": [{"charges": "+2/+1", "above_valence_band_eV": 1.24, "below_conduction_band_eV": 5.69}, {"charges": "+1/0", "above_valence_band_eV": 2.33, "below_conduction_band_eV": 4.59}, {"charges": "0/-1", "above_valence_band_eV": 4.12, "below_conduction_band_eV": 2.81}], "formation_energy_with_fermi_level_at_valence_band_top_eV": {"+2": -2.58, "+1": -1.34, "0": 0.99, "-1": 5.11, "-2": 12.3}, "formation_energy_with_fermi_level_in_mid_gap_eV": 0.99, "growth_for_these_energies": {"favours_the_defect": "most", "chemical_potentials_from_elements_at_0_K_eV": {"V": -1.05, "Y": -4.71}, "in_equilibrium_with": ["solid Ba₄Y₃F₁₇ from the Materials Project", "solid SiO₂ from the Materials Project", "solid V₂O₃ from the Materials Project", "solid BaSi₂O₅ from the Materials Project"]}, "unpaired_electrons": {"+2": 0, "+1": 1, "0": 2, "-1": 3}, "capture_of_a_carrier": {"charge_before": -1, "captures": "hole", "zero_phonon_line_eV": 4.12, "relaxation_energy_eV": 1.22, "mean_phonon_energy_meV": 69, "huang_rhys_factor": 17.6, "classical_barrier_to_nonradiative_capture_eV": 1.72, "emission_peak_if_radiative_eV": 2.9, "emission_width_at_300_K_eV": 0.73}}, "structure": {"cell": {"a": 5.168, "b": 6.842, "c": 11.744, "alpha": 92.96, "beta": 102.14, "gamma": 111.48}, "sites": [["Ba", "2i", 0.094, 0.3803, 0.2497], ["Y", "2i", 0.1729, 0.2017, 0.624], ["Y", "2i", 0.3166, 0.1948, 0.9559], ["Si", "2i", 0.2722, 0.9321, 0.218], ["Si", "2i", 0.372, 0.7516, 0.5656], ["O", "2i", 0.0215, 0.2737, 0.7909], ["O", "2i", 0.1272, 0.8534, 0.5558], ["O", "2i", 0.1722, 0.0587, 0.1168], ["O", "2i", 0.2942, 0.554, 0.6399], ["O", "2i", 0.3171, 0.0689, 0.3476], ["O", "2i", 0.4253, 0.7027, 0.4395], ["O", "2i", 0.448, 0.1183, 0.7846], ["F", "2i", 0.2862, 0.8261, 0.9457], ["F", "2i", 0.346, 0.4817, 0.0705]], "relaxed_in": "r²SCAN", "starting_structure": "a measured one from the Crystallography Open Database"}, "ground_state": {"method": "r²SCAN", "program": "our DFT code", "energy_above_hull_meV_per_atom": 0, "magnetic_order": "none"}, "notes_on_the_results": {"notes": ["Aligned by the mean electrostatic potential, HSE06's valence-band top lies 0.81 eV below r²SCAN's, and its conduction-band bottom 0.28 eV above r²SCAN's, whose gap is 5.84 eV with the supercell's settings. Unless it is said below, a deep level stays put while those edges move, so its depth changes by that edge's shift.", "The formation energies and levels are from single points in our DFT code with r²SCAN, at the same k-point, on the structures that VASP relaxed: the perfect cell's and the defect's at charges of +2, +1, 0, −1 and −2. The elements' energies are our DFT code's too, as the chemical potentials are. The structures, the spins, the orbitals that decide which states count and the relaxation that follows a capture are VASP's. So are r²SCAN's own gap and band edges above, and the energy by which the perfect crystal traps a carrier, which therefore compares only roughly with the energies here.", "At a charge of +2, it has 6 O at 1.82 to 2.19 Å, where Y had 7 O at 2.24 to 2.63 Å (of which 1 O is now 3.32 Å away), and one O atom has moved 0.8 Å towards the defect's site. At a charge of +1, with one unpaired electron and 89% of the atoms' spin on one V, it has 6 O at 1.83 to 2.28 Å, where Y had 7 O at 2.24 to 2.63 Å (of which 1 O is now 3.27 Å away), and 2 O atoms have moved 0.6 to 0.7 Å towards the defect's site. At a charge of 0, with two unpaired electrons and 98% of the atoms' spin on one V, it has 6 O at 1.97 to 2.23 Å, where Y had 7 O at 2.24 to 2.63 Å (of which 1 O is now 2.96 Å away). At a charge of −1, with three unpaired electrons and 98% of the atoms' spin on one V, it has 6 O at 2.09 to 2.34 Å, where Y had 7 O at 2.24 to 2.63 Å (of which 1 O is now 3.00 Å away).", "At a charge of −1 the defect can capture a hole from the valence-band top, which frees 4.12 eV. The atoms then move, by 2.7 amu^½ Å in mass-weighted distance, and give 1.22 eV to phonons, so the emission peaks at 2.90 eV. Of that relaxation, 0.43 eV is the correction for the cell's size, mostly for the ions' polarisation beyond it. The motion and its forces are only those within the cell. By the forces that set off that motion, the phonons' mean energy is 69 meV, and so the Huang–Rhys factor is 18. That makes the band 0.68 eV wide at half its height in the cold, and 0.73 eV at 300 K. The two states' parabolas cross 1.7 eV up, which is the classical barrier to capture without light. Any error in HSE06's gap passes into these energies. Stiff modes rule the phonons' mean energy, so the Huang–Rhys factor is a lower bound. This isn't the light of a transition within V's own d or f shells, which wasn't calculated. The hole is taken from its band's edge, though by this method it first traps itself in this crystal, by 0.94 eV, which would lower the zero-phonon line by as much. In our tests in GaN, this method's emission peaks were 0.15 to 0.9 eV too low.", "It didn't settle on every site, so a lower one may have been missed. Where V has a partly filled d or f shell, its levels are less sure, since r²SCAN misplaces such a shell.", "F₂ and O₂ are taken as no richer than at 1000 K and 1 bar, and all else is at 0 K. With the Fermi level less than 1.34 eV above the valence-band top, or less than 1.82 eV below the conduction-band bottom, its energy is below zero, so it would form until it had pushed the Fermi level back.", "Only the nearest neighbours are listed, so longer bonds may be left out. HSE06 often makes so wide a gap too narrow, by a few tenths of an eV or, in the widest, by over 2 eV, so levels may lie further from one edge or both than is given, and one just inside the true gap may be missed. The edges' error also passes into the formation energies of charged states, and of those with a shallow or localised carrier."]}, "run_times": {"this_property": ["Our DFT code, r²SCAN single point (28 atoms, 30 k-points): 21 s on 4 vCPUs (Intel Xeon Platinum 8488C).", "Our DFT code, HSE06 single point with band energies (28 atoms, 18 k-points, bands at 1 k-point): 2.9 min on 16 vCPUs (AMD EPYC).", "Our DFT code, r²SCAN single point with band energies (28 atoms, 72 k-points, bands at 4 k-points): 14 s on 16 vCPUs (AMD EPYC).", "Our DFT code, r²SCAN DFPT Γ-point phonons, permittivity and Born charges with their ground state (28 atoms, 30 k-points, further k-points of its own for the field's response): 90 s on 16 vCPUs (AMD EPYC).", "pydefect, finite-size charge corrections, 25 runs: 2 to 4 s each on 4 vCPUs, summing to 60 s.", "Our DFT code, r²SCAN single point, 6 runs (84 atoms, 1 k-point): from 14 s to 2.9 min (spin-polarised, charged cell) on 4 vCPUs (Intel Xeon), summing to 9.4 min.", "Its runs, timed or not, include those on the perfect crystal, and any on an element, but not those behind its hull of competing phases."]}}